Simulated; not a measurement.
{"formula": "PdPtBi4", "space_group": "P2_1/c", "property": "electric field gradients and quadrupole couplings", "method": {"name": "r²SCAN+rVV10", "program": "our DFT code", "known_error": "These runs use's own PAW data, which differ from the ground state's."}, "notes": ["Spin–orbit coupling is left out, which can move the gradients at and beside Pt and Bi. In our tests it moved some heavy elements' by next to nothing, and Bi's in Bi₂Se₃ by over half.", "We haven't compared a gradient at Pt with measurement, so the known error doesn't cover it."], "caution": "Some of these results are doubtful; see the notes after them.", "structure": {"cell": {"a": 6.739, "b": 6.737, "c": 6.735, "beta": 90.58}, "sites": [["Pd", "2a", 0, 0, 0], ["Pt", "2d", 0.5, 0, 0.5], ["Bi", "4e", 0.1301, 0.1315, 0.3717], ["Bi", "4e", 0.3696, 0.6289, 0.3686]], "relaxed_in": "r²SCAN+rVV10", "starting_structure": "a calculated one from the Alexandria database"}, "values": {"sites": {"Pd": {"Vzz_1e21_V_per_m2": -0.83, "asymmetry": 0.61, "isotope": "105Pd", "quadrupole_coupling_size_MHz": 13.3, "highest_NQR_line_MHz": 3.76}, "Pt": {"Vzz_1e21_V_per_m2": -2.87, "asymmetry": 0.57}, "Bi1": {"Vzz_1e21_V_per_m2": 10.1, "asymmetry": 0.39, "Vzz_axis": "towards a neighbouring Bi", "isotope": "209Bi", "quadrupole_coupling_size_MHz": 104, "highest_NQR_line_MHz": 17.0}, "Bi2": {"Vzz_1e21_V_per_m2": 7.41, "asymmetry": 0.49, "Vzz_axis": "towards a neighbouring Bi", "isotope": "209Bi", "quadrupole_coupling_size_MHz": 75.6, "highest_NQR_line_MHz": 12.4}}}, "ground_state": {"method": "r²SCAN+rVV10", "program": "our DFT code", "energy_above_hull_meV_per_atom": 15, "magnetic_order": "none"}, "notes_on_the_results": {"notes": ["The gradients are for atoms at rest. Vzz is the tensor's principal value of largest size. A coupling is the size of eQVzz/h, for the isotope's tabulated quadrupole moment Q (Stone, IAEA, INDC(NDS)-0833, 2021, and for Bi arXiv:2503.19488). A site's number counts its element's sites in the structure's order.", "At Bi1, a coarser mesh of k-points changes the gradient by 8%.", "At Bi2, a coarser mesh of k-points changes the gradient by 7%.", "By Löwdin's projections in our DFT code, Bi1's p orbital along the axis of Vzz holds 0.99 electrons, and the two across it 1.09 each on average; Bi2's p orbital along the axis of Vzz holds 0.99 electrons, and the two across it 1.08 each on average. These counts move charge from anions to cations, so they compare only between sites with like neighbours, and to about 0.03 electron. In our tests an imbalance of under 0.2 electron followed the gradient poorly.", "The gradient at Pd and Pt is what is left of large parts that cancel. In our repeats of gradients over 0.3 × 10²¹ V/m² that passed our other checks, our DFT code's and VASP's sizes differed by over a quarter at 3 of 36 sites of Pd.", "At Pd and Pt, a coarser mesh of k-points may change the gradient by up to a quarter, or by 0.04 × 10²¹ V/m² where it is small."]}, "run_times": {"this_property": ["Our DFT code, r²SCAN+rVV10 single point with electric field gradients (12 atoms, 588 k-points): 67 s on 16 vCPUs (Intel Xeon).", "Our DFT code, r²SCAN+rVV10 single point with electric field gradients on a coarser k-mesh as a check (12 atoms, 288 k-points): 2.0 min on 4 vCPUs (Intel Xeon).", "Our DFT code, r²SCAN+rVV10 single point (12 atoms, 288 k-points): 27 s on 16 vCPUs (AMD EPYC).", "Together these used 33 vCPU-minutes."]}}